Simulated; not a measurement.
{"formula": "Si5O(PO4)6", "space_group": "R-3", "property": "surface energy and band edges", "of": {"face": "(1 0 -1 4)", "termination": "O (out of O2P), with O at 0.64 Å, OP (out of O5P2) at 1.19 Å, O at 1.54 Å, O4P (out of O5P2) at 2.53 Å, 2 Si at 2.85 Å, 2 O at 3.24 Å, OP (out of O2P) at 3.64 Å and O at 4.00 Å beneath it as cut"}, "method": {"name": "r²SCAN on a slab", "program": "dft"}, "notes": ["The cut isn't flat, but goes round some atoms.", "The cut breaks 8.4 Si–O (1.74 to 1.79 Å) bonds per nm², for the two new faces together.", "The slab is bare and stoichiometric. A learned potential (PET-OMat) chose its cut and starting positions, from which r²SCAN relaxed it, with its middle held.", "The remaining notes are on the crystal's structure and ground state.", "The gap in r²SCAN is typically 20 to 30% too narrow, by our tests."], "caution": "Some of these results are doubtful; see the notes after them.", "values": {"surface_energy_J_per_m2": null, "ionisation_energy_eV": null, "electron_affinity_eV": null}, "structure": {"cell": {"a": 7.868, "c": 24.196}, "sites": [["Si", "3a", 0, 0, 0], ["Si", "6c", 0, 0, 0.1799], ["Si", "6c", 0, 0, 0.4342], ["P", "18f", 0.0191, 0.2856, 0.9075], ["O", "3b", 0, 0, 0.5], ["O", "18f", 0.0206, 0.8188, 0.4101], ["O", "18f", 0.0647, 0.2092, 0.9593], ["O", "18f", 0.0804, 0.8742, 0.7783], ["O", "18f", 0.0828, 0.87, 0.1374]], "relaxed_in": "r²SCAN", "starting_structure": "a calculated one from the Materials Project", "slab": {"atoms": 108, "thickness_A": 13.6, "surface_cell": {"a": 7.87, "b": 12.15, "gamma": 90.0}}}, "ground_state": {"method": "r²SCAN", "program": "dft", "energy_above_hull_meV_per_atom": 0, "magnetic_order": "none"}, "notes_on_the_results": {"notes": ["More than 3.5 Å below the face, neighbouring atoms move 0.7 Å against each other as the slab relaxes, so it may no longer be a piece of this crystal. So its figures are unreliable, and none is given as a value."], "on_the_method": {"known_error": "None applies, since it gives no value."}}, "run_times": {"this_property": ["The learned potential PET-OMat, first guess at the structure, which DFT may not use (36 atoms): 15 s on 4 vCPUs (Intel Xeon).", "The learned potential PET-OMat, screening and relaxations of candidate slabs, 6 runs: from 1.8 min (at most 128 atoms, 1 face) to 12 min (at most 200 atoms, 5 faces) on 16 vCPUs, summing to 37 min.", "r²SCAN relaxation in a fixed cell, 5 runs (cell with vacuum): from 42 s (72 atoms, 6 k-points, 7 steps) to 2.9 min (216 atoms, 4 k-points, 9 steps) on 16 vCPUs (AMD EPYC), summing to 9.5 min.", "r²SCAN single point, 14 runs: from 13 s (36 atoms, 36 k-points) to 3.9 min (108 atoms, 42 k-points, cell with vacuum) on 16 vCPUs (AMD EPYC), summing to 14 min.", "r²SCAN single point, 3 runs (36 atoms): from 11 s (3×3×3 k-mesh) to 38 s (45 k-points) on 4 vCPUs (AMD EPYC), summing to 72 s.", "r²SCAN single point with band energies, 2 runs (cell with vacuum): 80 s (108 atoms, 9 k-points, bands at 17 k-points) and 3.9 min (216 atoms, 4 k-points, bands at 14 k-points) on 16 vCPUs (AMD EPYC).", "r²SCAN single point with band energies, 2 runs (36 atoms, bands at 1 k-point): 10 s (16 k-points) and 11 s (25 k-points) on 4 vCPUs (AMD EPYC).", "HSE06 single point with band energies (36 atoms, 16 k-points, bands at 1 k-point): 18 s on 16 vCPUs (AMD EPYC).", "HSE06 single point (144 atoms, 1 k-point, cell with vacuum): 81 s on 16 vCPUs (AMD EPYC).", "Together these used 18 vCPU-hours.", "These runs were for 5 cuts of its faces together."]}}